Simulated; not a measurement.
{"formula": "VO2", "space_group": "Pnma", "property": "magnetic ground state among collinear orders", "method": {"name": "r²SCAN+U (U = 1 eV on V)", "program": "dft", "known_error": "On oxides and halides with a U in our tests, it told rightly whether a magnet has a net moment or is an antiferromagnet in 158 of 184, missed measured ordered moments by 0.3 μB on average, and gave an order to 10 of 11 that really have none. Its competing phases and elements may have used one too. Put on one zero, their energies agreed within 0.13 meV per atom in nine of ten, but about one magnetic run in fifty ended in another state."}, "notes": ["The moments are spins alone, and a site's is that within a sphere whose radius is about 0.4 of its atom's shortest bond.", "A label such as O1 counts that element's sites, in the structure's order.", "The polarisation is averaged over about 0.1 eV.", "A real form can lie above another if it is made at high pressure or temperature. DFT can also misrank two forms, as r²SCAN puts rutile above anatase, and hcp Co above bcc.", "A U can give moments to a compound with one d electron that really has none, as it does the metal SrVO₃, and VO₂, whose ions really pair."], "caution": "Some of these results are doubtful; see the notes after them.", "structure": {"cell": {"a": 9.379, "b": 2.85, "c": 4.795}, "sites": [["V", "4c", 0.1368, 0.25, 0.0767], ["O", "4c", 0.2691, 0.25, 0.3664], ["O", "4c", 0.4735, 0.25, 0.7109]], "relaxed_in": "r²SCAN+U (U = 1 eV on V)", "starting_structure": "a measured one from the Crystallography Open Database"}, "values": {"magnetic_order": "ferromagnetic", "kind_of_order_is_decided_in_this_method": true, "net_moment_μB_per_formula_unit": 1.0, "magnetisation_T": 0.36, "site_moments_μB": {"V": 0.88, "O1": -0.1, "O2": -0.05}, "spin_polarisation_at_fermi_level_percent": 100, "whole_band_gap_of_the_insulating_spin_eV": 2.94, "list_of_orders": [{"order": "parallel spins", "energy_meV_per_magnetic_atom": 0}, {"order": "spins opposed in none of the V–V pairs at 2.85 Å, all at 3.03 Å, none at 3.51 Å and all at 7.00 Å", "energy_meV_per_magnetic_atom": 10.6}, {"order": "spins opposed in none of the V–V pairs at 2.85 Å, none at 3.03 Å, half at 3.51 Å and all at 7.00 Å", "energy_meV_per_magnetic_atom": 44}, {"order": "spins opposed in none of the V–V pairs at 2.85 Å, all at 3.03 Å, half at 3.51 Å and all at 7.00 Å", "energy_meV_per_magnetic_atom": 50}, {"order": "spins opposed in all of the V–V pairs at 2.85 Å, half at 3.03 Å, half at 3.51 Å and half at 7.00 Å", "energy_meV_per_magnetic_atom": 78}]}, "ground_state": {"method": "r²SCAN+U", "program": "dft", "energy_above_hull_meV_per_atom": 81}, "notes_on_the_results": {"notes": ["By their coarse meshes of k-points, the list's energies can be several meV off.", "Started from a learned potential's guess instead, DFT relaxes the crystal into another form, with space group Pnma and 10.74 Å³ per atom, which is 27 meV per atom lower. That form is ferromagnetic, with moments of up to 0.80 μB within atomic spheres.", "The crystal lies 81 meV per atom above another structure of this formula, one from our own calculations in space group P2_1/c.", "Another structure of this formula, a measured one (COD 3000344) in space group P2_1/c, lies 72 meV per atom below the crystal.", "This is the lowest state found from 14 collinear starts. The list's distances and energies, per V, are from rougher runs with fewer k-points, on the structure relaxed from parallel spins. With the two compared states relaxed and with the full k-points, the best other state lies 10.5 meV per V higher. The list leaves out further states, from +50 up.", "The electrons with a U may settle in several states, and this is the lowest that a search found in this cell.", "It is a half-metal, with its gap in the minority spin.", "The crystal comes out as a metal with its U, which suits insulators: a U favours moments, and an order of charges or orbitals that would open a gap can be missed."]}}